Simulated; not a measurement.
{"formula": "Zn4TeSe2S", "space_group": "I-42m", "property": "Seebeck coefficient against doping and temperature", "of": {"carriers": "holes"}, "method": {"name": "Boltzmann equation at a constant relaxation time, on HSE06's bands with spin–orbit coupling, as our own script fitted them to its levels and r²SCAN's", "program": "The DFT code and BoltzTraP2 26.3.1"}, "notes": ["BoltzTraP2 interpolated the bands from 109 k-points that symmetry leaves distinct, and misses further points near the edges by about 1 meV.", "Each mass is that of one parabolic band with as many holes and the same conductivity or Seebeck coefficient.", "The values without an axis are for grains of all orientations side by side.", "While one sign of carrier conducts, the coefficient depends on how the relaxation time changes with energy, and not on its length. The second set of values has scattering in proportion to the density of states, which in doped crystals missed measurements by more, nearly always falling short, and sometimes had the wrong sign.", "Doping only moves the Fermi level in the static crystal's bands, which is crude at 10²¹ per cm³. Phonon drag and polarons are left out, and whether the crystal can be so doped or so heated isn't calculated.", "The remaining notes are on the crystal's structure and ground state.", "The gap in r²SCAN is typically 20 to 30% too narrow, by our tests.", "With spin–orbit coupling a gap in r²SCAN is usually too narrow, so it needn't be nearer the real one than the gap without."], "caution": "Some of these results are doubtful; see the notes after them.", "structure": {"cell": {"a": 5.711, "c": 11.396}, "sites": [["Zn", "8i", 0.2302, 0.2302, 0.3737], ["Te", "2a", 0, 0, 0], ["Se", "4d", 0, 0.5, 0.25], ["S", "2b", 0, 0, 0.5]], "relaxed_in": "r²SCAN", "starting_structure": "a calculated one from the Alexandria database"}, "values": {"net_doping_per_cm3": [1e+18, 1e+19, 1e+20, 1e+21], "seebeck_coefficient_microvolt_per_K": {"300 K": [453, 269, 133, 45], "600 K": [595, 400, 220, 88], "900 K": [669, 472, 282, 125]}, "seebeck_coefficient_with_scattering_by_density_of_states_microvolt_per_K": {"300 K": [338, 159, 62, 15], "600 K": [480, 287, 129, 35], "900 K": [561, 365, 185, 57]}, "seebeck_coefficient_by_axis_microvolt_per_K": {"a": {"300 K": [474, 287, 138, 43], "600 K": [604, 407, 223, 86], "900 K": [671, 473, 281, 121]}, "c": {"300 K": [428, 245, 123, 47], "600 K": [582, 387, 216, 92], "900 K": [666, 469, 282, 131]}}, "conductivity_over_relaxation_time_1e18_per_ohm_m_s": {"300 K": [0.043, 0.41, 3.5, 30], "600 K": [0.035, 0.35, 3.3, 29], "900 K": [0.032, 0.32, 3.1, 27]}, "conductivity_over_relaxation_time_by_axis_1e18_per_ohm_m_s": {"a": {"300 K": [0.035, 0.35, 3.4, 29], "600 K": [0.033, 0.33, 3.2, 28], "900 K": [0.03, 0.3, 3.0, 26]}, "c": {"300 K": [0.057, 0.53, 3.8, 32], "600 K": [0.04, 0.4, 3.6, 31], "900 K": [0.035, 0.35, 3.4, 30]}}, "fermi_level_below_the_valence_band_top_eV": {"300 K": [-0.06, 0.0, 0.09, 0.29], "600 K": [-0.2, -0.08, 0.05, 0.28], "900 K": [-0.38, -0.2, -0.01, 0.26]}, "conductivity_mass_in_electron_masses": {"300 K": [0.66, 0.69, 0.8, 0.95], "600 K": [0.8, 0.8, 0.84, 0.98], "900 K": [0.88, 0.88, 0.91, 1.0]}, "seebeck_mass_in_electron_masses": {"300 K": [0.73, 0.79, 1.1, 1.5], "600 K": [1.1, 1.1, 1.2, 1.5], "900 K": [1.3, 1.3, 1.4, 1.6]}, "highest_power_factor_over_relaxation_time_1e10_W_per_m_K2_s": {"300 K": 6.9, "600 K": 22, "900 K": 42}, "doping_at_that_power_factor_per_cm3": {"300 K": 3e+20, "600 K": 7e+20, "900 K": 1e+21}, "seebeck_coefficient_at_that_power_factor_microvolt_per_K": {"300 K": 89, "600 K": 107, "900 K": 125}, "with_a_coefficient_of_at_least_100_microvolt_per_K": {"highest_power_factor_over_relaxation_time_1e10_W_per_m_K2_s": {"300 K": 6.8}, "doping_at_that_power_factor_per_cm3": {"300 K": 2e+20}, "seebeck_coefficient_at_that_power_factor_microvolt_per_K": {"300 K": 100}}, "gap_of_these_bands_eV": 2.29}, "ground_state": {"method": "r²SCAN", "program": "dft", "energy_above_hull_meV_per_atom": 22, "magnetic_order": "none"}, "notes_on_the_results": {"notes": ["The bands are r²SCAN's, corrected by a fit to HSE06's own levels at 51 k-points. Near the edges the fit misses a point that is left out of it by about 1 meV, on average.", "The bands have a gap of 2.29 eV, against a gap of 1.76 eV in r²SCAN with spin–orbit coupling.", "Within 0.3 eV of their top, the valence bands have maxima at Γ (one valley) and at Γ (one valley, 0.09 eV lower).", "The highest power factor is sought among the dopings of 10¹⁷ to 10²¹ per cm³ that give the coefficient the carriers' own sign, and leave the Fermi level within 0.5 eV of the gap. At 900 K it is still rising at one of those limits. At 300 K its coefficient is under 100 μV/K in size, so the carriers' own conduction of heat would leave a poor thermoelectric."], "on_the_method": {"known_error": "In our only tests with gaps over 1 eV in r²SCAN, on three oxides and TiCoSb, whose gaps reach 2.2 eV, it fell short of all 14 measured coefficients, typically by a third."}}, "run_times": {"this_property": ["r²SCAN+SOC single point with band energies, 4 runs (8 atoms, 75 k-points): from 15 s (bands at 19 k-points) to 19 s (bands at 60 k-points) on 16 vCPUs (AMD EPYC), summing to 68 s.", "r²SCAN+SOC single point with band energies, 2 runs (8 atoms, 75 k-points): 22 s (bands at 4 k-points) and 30 s (bands at 5 k-points) on 4 vCPUs (AMD EPYC).", "Gaussian-process model of a hybrid's correction to the bands, 3 runs: 1 s each on 4 vCPUs (Intel Xeon), summing to 3 s.", "HSE06+SOC single point with band energies, 2 runs (8 atoms, 16 k-points, light settings): 4.0 min (bands at 26 k-points) and 5.2 min (bands at 20 k-points) on 16 vCPUs (AMD EPYC).", "BoltzTraP2, band interpolation and Boltzmann transport (8 atoms, 10 bands, 109 irreducible k-points): 8 s on 4 vCPUs (Intel Xeon).", "BoltzTraP2, band interpolation and search for valleys (8 atoms, 10 bands, 109 irreducible k-points): 7 s on 4 vCPUs (Intel Xeon).", "Together these used 2.9 vCPU-hours."]}}